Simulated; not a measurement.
{"material": "bilayer SiTe₂", "family": "van der Waals bilayers", "design": {"layer": "SiTe2"}, "joint": "bilayer SiTe₂", "method": "Two layers in vacuum, at 0 K, with their atoms and lattice relaxed in r²SCAN+rVV10 (PAW, 500 eV, and 700 eV for the lattice). They are also pressed up to 1.2 Å closer and relaxed again, and the lower minimum is kept. Stiffnesses are those between the layers' centres of mass, with each plane of atoms free to move as a whole, and that for shear is the mean of two directions. The parted layers keep the joint's lattice. Where a crystal has two unlike gaps that alternate, only one is calculated. Band gaps are found on a k-mesh, where any spin–orbit shift is r²SCAN's, and any shift to HSE06 is interpolated from a mesh that may be coarser. Energies and forces have no spin–orbit coupling or dipole correction. No other stacking, magnetic order or charge-density wave is sought.", "check_against_measurements": {"summary": "Against the shear modes of few-layer graphene, hBN and 18 stacks of chalcogenides, measured by Raman scattering or pump and probe, the mean shear stiffness was 38% off in a change between two of them, and it met the check's bar only without Bi₂Te₃ (Zhao et al., 2014), which had been set aside beforehand. It was too low in every case, and by 26 to 62% in the tellurides, among them MnBi₂Te₄ (Bartram et al., 2022), the only magnet or ternary, and one crystal's softer direction was threefold off (Froehlicher et al., 2017). Against breathing modes the normal stiffness was too low in 17 of 20 crystals, and most of its error is from Bi₂Te₃ and MnBi₂Te₄, whose measurements others contradict. The gap was 0.15 Å wider on average than 26 bulk crystals' (Crystallography Open Database), or 0.08 Å without the four whose outermost atoms are pnictogens. The work of separation missed its bar, and at 0.19 J/m² off in a change did no better than predicting none.", "properties": {"shear stiffness": {"bar": "met", "least_change_taken_as_resolved": "40%"}, "normal stiffness": {"bar": "missed, with an error in a change of 76% on all 20 crystals, against a bar of 28%, and 104% for predicting no change", "least_change_taken_as_resolved": "80%"}, "gap between the layers": {"bar": "missed, with an error in a change of 0.33 Å, against a bar of 0.15, and 0.64 for predicting no change", "least_change_taken_as_resolved": "0.35 Å"}}, "failed": {"work of separation": "an error in a change of 0.19 J/m², against a bar of 0.10 and 0.19 for predicting no change"}}, "start": "The layers began as they lie in a library's structure of the crystal, which a learned potential had relaxed. Their gap began at 3.94 Å. Once relaxed, they were pressed 1.2 Å closer and relaxed again, which led to the same energy, within 0.002 J/m².", "spins": "The calculation has no spin polarisation.", "k_mesh": [16, 16], "values": {"normal_stiffness_GPa_per_nm": 46.3, "breathing_mode_per_cm": 26.2, "breathing_mode_share_of_rigid_motion": 1.0, "shear_stiffness_GPa_per_nm": 12.2, "shear_modes_per_cm": [13.4, 13.4], "gap_between_outermost_nuclei_angstrom": 3.546, "nearest_atoms": "Te–Te", "nearest_distance_angstrom": 4.17, "work_of_separation_J_per_m2": 0.297, "rigid_pull_angstrom_and_J_per_m2": [[-0.3655, 0.0391], [-0.1855, 0.0091], [-0.0055, 0.0], [0.1745, 0.0063], [0.3545, 0.0224], [0.5345, 0.0438], [0.7145, 0.0673], [0.8945, 0.091], [1.0745, 0.1135]], "one_layer_as_it_lies_in_the_joint": {"method": "r²SCAN+rVV10 without spin–orbit coupling", "band_gap_eV": 0}, "bilayer": {"method": "r²SCAN+rVV10 without spin–orbit coupling", "band_gap_eV": 0}}, "structure_before_relaxing": {"lattice_angstrom": [[3.8257, 0.0, 0.0], [-1.9129, 3.3132, 0.0], [0.0, 0.0, 25.92]], "symbols": ["Si", "Te", "Te", "Si", "Te", "Te"], "positions_angstrom": [[0.0, 0.0, 9.386], [0.0, 2.209, 7.783], [1.913, 1.104, 10.989], [0.0, 0.0, 16.534], [0.0, 2.209, 14.931], [1.913, 1.104, 18.137]], "layer": [0, 0, 0, 1, 1, 1]}, "structure": {"lattice_angstrom": [[3.7837, 0.0, 0.0], [-1.8918, 3.2767, 0.0], [0.0, 0.0, 25.92]], "symbols": ["Si", "Te", "Te", "Si", "Te", "Te"], "positions_angstrom": [[0.0, 0.0, 9.581], [0.0, 2.184, 7.975], [1.892, 1.092, 11.19], [0.0, 0.0, 16.344], [0.0, 2.184, 14.736], [1.892, 1.092, 17.95]], "layer": [0, 0, 0, 1, 1, 1]}, "run_times": ["r²SCAN+rVV10 relaxation of the lattice in the DFT code, 2 runs (6 atoms): 59 to 187 s each on 4 vCPUs (AMD EPYC).", "r²SCAN+rVV10 relaxation, 3 runs (3 to 6 atoms): 9 to 25 s each on 4 vCPUs (AMD EPYC).", "r²SCAN+rVV10 single points, 6 runs (6 atoms): 47 to 284 s each on 4 vCPUs (AMD EPYC).", "r²SCAN+rVV10 band edges, 2 runs (3 to 6 atoms): 5 to 6 s each on 16 vCPUs (AMD EPYC)."]}